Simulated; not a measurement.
{"formula": "AcCrUO6", "space_group": "P-31c", "property": "orbital make-up of the electronic states", "method": {"name": "r²SCAN+U (U = 1 eV on Cr and 1 eV on uranium), with Löwdin's projections of the states", "program": "dft", "known_error": "We haven't tested it with a U on an f shell, and without a U another choice of orbitals often changes a share by 10 to 60% of itself, and typically moves a centre by 0.1 eV, or by 0.3 for an early metal's d and 0.7 for a metal's p."}, "notes": ["The DFT code projects the states on free atoms' orbitals, made orthogonal by Löwdin's method, and our own script averages over energy, so counts and shares are approximate.", "A shell's centre is the mean energy of the middle 80% of its filled states, over all its element's atoms, and its marks are the means around their 10% and 90% points. Its count includes its share of the bonds, so a formally empty shell has one too.", "What a shell has below the lowest energy that is counted, as in the 2s bands of N, O and F, is left out, so its count can be short.", "Energies are from the valence-band top, and states are counted down to −12 eV. A shell may have gaps between its marks, so its centre is a mean and needn't be a level. Weight in a distant band can pull a mark far out, and the centre too.", "The U lowers the filled states of the shell that it acts on and raises the empty ones, so these figures depend on its size.", "In reality the 5f states of U are much changed by spin–orbit coupling and by correlation, which are left out, so their figures are only a rough guide.", "The shares of the highest filled and the lowest empty state are means over any states that are degenerate with them. Those within 0.3 eV can differ, since a flatter band nearby can outweigh that state.", "The rest of the states lies in shells that aren't named, such as most elements' outer s, or in no orbital, as between the atoms. Most metals' empty p shells aren't projected on, so their neighbours' counts and shares take in part of that weight.", "The d shells of Ac and U are wide enough to take in part of the neighbours' states, so their weight in the filled states can be too high.", "The f shell of Ac is empty in the free atom, so its count is mixed in from other states, and its weight in the filled states depends much on the projection.", "The remaining notes are on the crystal's structure and ground state.", "In our tests on oxides, the gap in r²SCAN with a U missed measured ones by 0.5 eV on average, and was about as often too wide as too narrow.", "With spin–orbit coupling a gap in r²SCAN+U is usually too narrow, so it needn't be nearer the real one than the gap without.", "r²SCAN+U can choose the wrong magnetic order, or give one to a crystal that really has none."], "caution": "The crystal's structure or ground state is in some doubt; see the notes after the results.", "structure": {"cell": {"a": 5.394, "c": 10.774}, "sites": [["Cr", "2c", "1/3", "2/3", 0.25], ["Ac", "2b", 0, 0, 0], ["U", "2d", "2/3", "1/3", 0.25], ["O", "12i", 0.0116, 0.3738, 0.1466]], "relaxed_in": "r²SCAN+U (U = 1 eV on Cr and 1 eV on uranium)", "starting_structure": "a calculated one from the Alexandria database"}, "values": {"filled_shells": {"Cr 3d": {"electrons_per_atom": 4.1, "centre_eV": -2.13, "lower_mark_eV": -4.5, "upper_mark_eV": -0.2}, "Ac 6d": {"electrons_per_atom": 0.9, "centre_eV": -3.47, "lower_mark_eV": -4.8, "upper_mark_eV": -1.4}, "Ac 5f": {"electrons_per_atom": 0.4, "centre_eV": -2.78, "lower_mark_eV": -4.4, "upper_mark_eV": -1.1}, "U 6d": {"electrons_per_atom": 1.7, "centre_eV": -4.21, "lower_mark_eV": -5.0, "upper_mark_eV": -2.5}, "U 5f": {"electrons_per_atom": 2.4, "centre_eV": -2.6, "lower_mark_eV": -4.0, "upper_mark_eV": -1.1}, "O 2p": {"electrons_per_atom": 4.6, "centre_eV": -3.02, "lower_mark_eV": -4.7, "upper_mark_eV": -1.3}}, "shares_within_0.3_eV_of_the_valence_band_top_percent": {"Cr 3d": 52, "O 2p": 37, "U 5f": 3, "Ac 6d": 2, "Ac 5f": 1, "U 6d": 1, "the rest": 4}, "shares_within_0.3_eV_of_the_conduction_band_bottom_percent": {"U 5f": 97, "O 2p": 1}, "shares_of_the_highest_filled_state_percent": {"Cr 3d": 48, "O 2p": 42, "Ac 6d": 3, "U 5f": 2, "Ac 5f": 1, "the rest": 4}, "shares_of_the_lowest_empty_state_percent": {"U 5f": 98, "Ac 6d": 1}}, "ground_state": {"method": "r²SCAN+U", "program": "dft", "energy_above_hull_meV_per_atom": 8, "magnetic_order": "antiferromagnetic", "kind_of_order_is_decided_in_this_method": false}, "notes_on_the_results": {"notes": ["The remaining notes are on the crystal's structure and ground state.", "The magnetic order is undecided, since the lowest states are too close to rank with confidence.", "The gap depends on the order: in r²SCAN+U and on the same k-points, another state, with a net moment of 3.0 μB per formula unit, has a gap that is 0.21 eV narrower."]}, "run_times": {"this_property": ["r²SCAN+U single point with density of states (18 atoms, 108 k-points, 864-point k-mesh for the density of states, spin-polarised): 3.3 min on 16 vCPUs (Intel Xeon)."]}}